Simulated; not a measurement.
{"formula": "Cu2CdSiSe2S2", "space_group": "C2", "property": "Seebeck coefficient against doping and temperature", "of": {"carriers": "electrons"}, "method": {"name": "Boltzmann equation at a constant relaxation time, on HSE06's bands with spin–orbit coupling, as our own script fitted them to its levels and r²SCAN's", "program": "The DFT code and BoltzTraP2 26.3.1"}, "notes": ["BoltzTraP2 interpolated the bands from 433 k-points that symmetry leaves distinct, and misses further points near the edges by about 3 meV.", "Each mass is that of one parabolic band with as many electrons and the same conductivity or Seebeck coefficient.", "The values without an axis are for grains of all orientations side by side. In so low a symmetry the axes are the conductivity's principal ones, which are found anew at each doping and temperature.", "While one sign of carrier conducts, the coefficient depends on how the relaxation time changes with energy, and not on its length. The second set of values has scattering in proportion to the density of states, which in doped crystals missed measurements by more, nearly always falling short, and sometimes had the wrong sign.", "Doping only moves the Fermi level in the static crystal's bands, which is crude at 10²¹ per cm³. Phonon drag and polarons are left out, and whether the crystal can be so doped or so heated isn't calculated.", "The remaining notes are on the crystal's structure and ground state.", "r²SCAN puts Cu's and Ag's filled d levels too high, so such a compound's gap is typically 0.6 to 1.1 eV too narrow, and can close."], "caution": "Some of these results are doubtful; see the notes after them.", "structure": {"cell": {"a": 11.878, "b": 5.59, "c": 5.598, "beta": 117.18}, "sites": [["Cu", "4c", 0.2504, 0, 0.2791], ["Cd", "2a", 0, 0.4972, 0], ["Si", "2b", 0, 0.018, 0.5], ["Se", "4c", 0.1342, 0.7866, 0.8546], ["S", "4c", 0.1269, 0.2277, 0.4059]], "relaxed_in": "r²SCAN", "starting_structure": "a calculated one from the Open Quantum Materials Database"}, "values": {"net_doping_per_cm3": [1e+18, 1e+19, 1e+20, 1e+21], "seebeck_coefficient_microvolt_per_K": {"300 K": [-275, -109, -29, null], "600 K": [-367, -182, -59, null], "900 K": [-425, -234, -92, null]}, "seebeck_coefficient_with_scattering_by_density_of_states_microvolt_per_K": {"300 K": [-224, -71, -9, null], "600 K": [-311, -131, -19, null], "900 K": [-363, -174, -32, null]}, "seebeck_coefficient_by_axis_microvolt_per_K": {"best conducting": {"300 K": [-275, -109, -29, null], "600 K": [-367, -182, -60, null], "900 K": [-425, -234, -95, null]}, "second": {"300 K": [-276, -110, -30, null], "600 K": [-368, -183, -60, null], "900 K": [-426, -236, -94, null]}, "third": {"300 K": [-274, -108, -29, null], "600 K": [-366, -181, -58, null], "900 K": [-423, -232, -88, null]}}, "conductivity_over_relaxation_time_1e18_per_ohm_m_s": {"300 K": [0.15, 1.4, 11, null], "600 K": [0.14, 1.3, 10, null], "900 K": [0.13, 1.2, 10, null]}, "conductivity_over_relaxation_time_by_axis_1e18_per_ohm_m_s": {"best conducting": {"300 K": [0.16, 1.5, 11, null], "600 K": [0.14, 1.4, 11, null], "900 K": [0.13, 1.3, 11, null]}, "second": {"300 K": [0.15, 1.4, 11, null], "600 K": [0.14, 1.4, 11, null], "900 K": [0.13, 1.3, 11, null]}, "third": {"300 K": [0.14, 1.3, 9.4, null], "600 K": [0.12, 1.2, 9.2, null], "900 K": [0.12, 1.1, 8.8, null]}}, "fermi_level_above_the_conduction_band_bottom_eV": {"300 K": [-0.01, 0.08, 0.36, null], "600 K": [-0.09, 0.05, 0.35, null], "900 K": [-0.19, 0.01, 0.33, null]}, "conductivity_mass_in_electron_masses": {"300 K": [0.19, 0.2, 0.27, null], "600 K": [0.21, 0.21, 0.27, null], "900 K": [0.22, 0.23, 0.28, null]}, "seebeck_mass_in_electron_masses": {"300 K": [0.18, 0.19, 0.21, null], "600 K": [0.19, 0.19, 0.22, null], "900 K": [0.2, 0.2, 0.24, null]}, "highest_power_factor_over_relaxation_time_1e10_W_per_m_K2_s": {"300 K": 1.7, "600 K": 4.6, "900 K": 11}, "doping_at_that_power_factor_per_cm3": {"300 K": 7e+18, "600 K": 2e+19, "900 K": 2e+20}, "seebeck_coefficient_at_that_power_factor_microvolt_per_K": {"300 K": -132, "600 K": -135, "900 K": -77}, "with_a_coefficient_of_at_least_100_microvolt_per_K": {"highest_power_factor_over_relaxation_time_1e10_W_per_m_K2_s": {"900 K": 8.5}, "doping_at_that_power_factor_per_cm3": {"900 K": 5e+19}, "seebeck_coefficient_at_that_power_factor_microvolt_per_K": {"900 K": -126}}, "gap_of_these_bands_eV": 1.85}, "ground_state": {"method": "r²SCAN", "program": "dft", "energy_above_hull_meV_per_atom": 12, "magnetic_order": "none"}, "notes_on_the_results": {"notes": ["The bands are r²SCAN's, corrected by a fit to HSE06's own levels at 41 k-points. Near the edges the fit misses a point that is left out of it by about 7 meV, on average.", "The bands have a gap of 1.85 eV, against a gap of 1.06 eV in r²SCAN with spin–orbit coupling.", "Within 0.3 eV of their bottom, the conduction bands have minima at Γ (one valley).", "A null Seebeck coefficient at one doping is where the Fermi level would lie over 0.5 eV beyond the gap, which wasn't calculated.", "The highest power factor is sought among the dopings of 10¹⁷ to 10²¹ per cm³ that give the coefficient the carriers' own sign, and leave the Fermi level within 0.5 eV of the gap. At 900 K it is still rising at one of those limits. At 900 K its coefficient is under 100 μV/K in size, so the carriers' own conduction of heat would leave a poor thermoelectric."], "on_the_method": {"known_error": "In our only tests with gaps over 1 eV in r²SCAN, on three oxides and TiCoSb, whose gaps reach 2.2 eV, it fell short of all 14 measured coefficients, typically by a third."}}, "run_times": {"this_property": ["r²SCAN+SOC single point with band energies, 9 runs (8 atoms, 60 k-points): from 11 s (bands at 5 k-points) to 39 s (bands at 111 k-points) on 16 vCPUs (AMD EPYC), summing to 3.9 min.", "Gaussian-process model of a hybrid's correction to the bands, 3 runs: 2 to 3 s each on 4 vCPUs (AMD EPYC), summing to 7 s.", "HSE06+SOC single point with band energies, 2 runs (8 atoms, 3×3×3 k-mesh, light settings): 2.4 min (bands at 13 k-points) and 2.7 min (bands at 18 k-points) on 16 vCPUs (AMD EPYC).", "BoltzTraP2, band interpolation and Boltzmann transport (8 atoms, 12 bands, 433 irreducible k-points): 28 s on 4 vCPUs (AMD EPYC).", "BoltzTraP2, band interpolation and search for valleys (8 atoms, 12 bands, 433 irreducible k-points): 24 s on 4 vCPUs (AMD EPYC).", "Together these used 2.5 vCPU-hours."]}}